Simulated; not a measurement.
{"formula": "SrAu2S2", "space_group": "I4_1/amd", "property": "infrared spectrum", "method": {"name": "r²SCAN+rVV10, from the harmonic vibrations at Γ and the Born charges, with the response to a field in r²SCAN", "program": "dft", "known_error": "In our tests of r²SCAN on 200 measured infrared and Raman lines of 41 crystals, half of the frequencies were within 1.6% and nine in ten within 7%, soft ones worst, but no intensity was compared with a measurement."}, "notes": ["Only a few kinds of bond are examined in naming a mode's motion, so it may also stretch others.", "The lines are at their harmonic, transverse frequencies. Stability away from Γ wasn't calculated. Intensities are areas, averaged over directions and for a mole of the formula as it's written. A relative one has the largest as 100, and is null where symmetry forbids the line. Brackets give the direction of the field that is absorbed. Only the main shares of the kinetic energy are given.", "The values leave out spin–orbit coupling.", "The remaining notes are on the crystal's structure and ground state.", "The gap in r²SCAN+rVV10 is typically 20 to 30% too narrow, by our tests.", "With spin–orbit coupling a gap in r²SCAN+rVV10 is usually too narrow, so it needn't be nearer the real one than the gap without."], "caution": "Some of these results are doubtful; see the notes after them.", "structure": {"origin_choice": 2, "cell": {"a": 6.139, "c": 12.59}, "sites": [["Sr", "4a", 0, 0.75, 0.125], ["Au", "8d", 0, 0, 0.5], ["S", "8e", 0, 0.25, 0.1123]], "relaxed_in": "r²SCAN+rVV10", "starting_structure": "a calculated one, made by putting other elements into a structure from the Materials Project or the Crystallography Open Database and relaxing it with the learned potential PET-OMat"}, "values": {"infrared_active_lines": 8, "strongest_line_cm-1": 345, "its_intensity_km_per_mol": 268, "total_intensity_km_per_mol": 817, "highest_polar_longitudinal_frequency_cm-1": 372, "lines": [{"frequency_cm-1": 36, "symmetry": "Eu (⊥ c)", "relative_intensity": 4, "raman_active": false, "kinetic_energy": "Au 81%"}, {"frequency_cm-1": 46, "symmetry": "B2u", "relative_intensity": null, "raman_active": false, "kinetic_energy": "Au 96%"}, {"frequency_cm-1": 49, "symmetry": "A1u", "relative_intensity": null, "raman_active": false, "kinetic_energy": "Au 100%"}, {"frequency_cm-1": 51, "symmetry": "B1u", "relative_intensity": null, "raman_active": false, "kinetic_energy": "Au 100%"}, {"frequency_cm-1": 58, "symmetry": "Eg", "relative_intensity": null, "raman_active": true, "kinetic_energy": "Sr 75%, S 25%"}, {"frequency_cm-1": 59, "symmetry": "Eu (⊥ c)", "relative_intensity": 8, "raman_active": false, "kinetic_energy": "Au 76%"}, {"frequency_cm-1": 68, "symmetry": "A2u (∥ c)", "relative_intensity": 0, "raman_active": false, "kinetic_energy": "Au 78%, Sr 17%"}, {"frequency_cm-1": 69, "symmetry": "Eu (⊥ c)", "relative_intensity": 19, "raman_active": false, "kinetic_energy": "Au 48%, Sr 47%"}, {"frequency_cm-1": 85, "symmetry": "B2u", "relative_intensity": null, "raman_active": false, "kinetic_energy": "Au 85%, S 15%"}, {"frequency_cm-1": 121, "symmetry": "A2u (∥ c)", "relative_intensity": 42, "raman_active": false, "kinetic_energy": "Sr 67%, Au 30%"}, {"frequency_cm-1": 121, "symmetry": "B1g", "relative_intensity": null, "raman_active": true, "kinetic_energy": "Sr 99%"}, {"frequency_cm-1": 177, "symmetry": "Eg", "relative_intensity": null, "raman_active": true, "kinetic_energy": "S 75%, Sr 25%"}, {"frequency_cm-1": 204, "symmetry": "Eu (⊥ c)", "relative_intensity": 92, "raman_active": false, "kinetic_energy": "S 86%"}, {"frequency_cm-1": 297, "symmetry": "Eg", "relative_intensity": null, "raman_active": true, "kinetic_energy": "S 100%", "motion": "stretches Au–S"}, {"frequency_cm-1": 317, "symmetry": "Eu (⊥ c)", "relative_intensity": 41, "raman_active": false, "kinetic_energy": "S 79%, Au 21%", "motion": "stretches Au–S"}, {"frequency_cm-1": 345, "symmetry": "A2u (∥ c)", "relative_intensity": 100, "raman_active": false, "kinetic_energy": "S 80%, Au 19%", "motion": "stretches Au–S"}, {"frequency_cm-1": 350, "symmetry": "B2u", "relative_intensity": null, "raman_active": false, "kinetic_energy": "S 81%, Au 19%", "motion": "stretches Au–S"}, {"frequency_cm-1": 355, "symmetry": "A1g", "relative_intensity": null, "raman_active": true, "kinetic_energy": "S 100%", "motion": "stretches Au–S"}, {"frequency_cm-1": 369, "symmetry": "B1g", "relative_intensity": null, "raman_active": true, "kinetic_energy": "S 99%", "motion": "stretches Au–S"}]}, "ground_state": {"method": "r²SCAN+rVV10", "program": "dft", "energy_above_hull_meV_per_atom": 6, "magnetic_order": "none"}, "notes_on_the_results": {"notes": ["By symmetry, the optical modes are A1g + 2B1g + 3Eg, seen in Raman spectra alone; 3A2u + 5Eu, seen in infrared spectra alone; and A1u + B1u + 3B2u, seen in neither.", "The second strongest line, at 204 cm⁻¹, is 92% as strong as the strongest, so a small error could make them change places.", "The Born charges, as means over directions and each element's atoms, are 2.85 for Sr, 0.26 for Au and −1.68 for S. A line's dipole needn't follow from the mean Born charges, since their principal values run from −0.35 to 0.93 for Au and from −2.12 to −1.44 for S."]}, "run_times": {"this_property": ["r²SCAN+rVV10 finite-difference Γ-point phonons with their ground state (10 atoms, 75 k-points): 31 s on 16 vCPUs (AMD EPYC).", "r²SCAN DFPT permittivity and Born charges with their ground state (10 atoms, 75 k-points, further k-points of its own for the field's response): 30 s on 16 vCPUs (AMD EPYC).", "Together these used 16 vCPU-minutes."]}}